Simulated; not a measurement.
{"formula": "BaCa2Ag2", "space_group": "P2_1/m", "property": "electric field gradients and quadrupole couplings", "method": {"name": "r²SCAN", "program": "dft", "known_error": "In our tests on 74 crystals, 83 quadrupole couplings of various elements lay typically 10% from the measured ones, and within 25% four times in five, though small ones can be far off."}, "notes": ["The gradients are for atoms at rest. Vzz is the tensor's principal value of largest size. A coupling is the size of eQVzz/h, for the isotope's tabulated quadrupole moment Q (Stone, IAEA, INDC(NDS)-0833, 2021). A site's number counts its element's sites in the structure's order."], "caution": "Some of these results are doubtful; see the notes after them.", "values": {"sites": {"Ba": {"Vzz_1e21_V_per_m2": 4.38, "asymmetry": 0.53, "Vzz_axis": "at 86° to its shortest bond (to Ag)", "isotope": "137Ba", "quadrupole_coupling_size_MHz": 25.0, "highest_NQR_line_MHz": 13.1}, "Ca1": {"Vzz_1e21_V_per_m2": -1.6, "asymmetry": 0.2, "isotope": "43Ca", "quadrupole_coupling_size_MHz": 1.58, "highest_NQR_line_MHz": 0.338}, "Ca2": {"Vzz_1e21_V_per_m2": 1.55, "asymmetry": 0.55, "isotope": "43Ca", "quadrupole_coupling_size_MHz": 1.53, "highest_NQR_line_MHz": 0.318}, "Ag1": {"Vzz_1e21_V_per_m2": 4.11, "asymmetry": 0.94}, "Ag2": {"Vzz_1e21_V_per_m2": 7.63, "asymmetry": 0.95}}}, "structure": {"cell": {"a": 5.721, "b": 5.061, "c": 12.022, "beta": 102.72}, "sites": [["Ba", "2e", 0.2537, 0.25, 0.2314], ["Ca", "2e", 0.308, 0.25, 0.8898], ["Ca", "2e", 0.7718, 0.25, 0.5122], ["Ag", "2e", 0.3294, 0.25, 0.6337], ["Ag", "2e", 0.8566, 0.25, 0.9844]], "relaxed_in": "r²SCAN", "starting_structure": "a calculated one from the Alexandria database"}, "ground_state": {"method": "r²SCAN", "program": "dft", "energy_above_hull_meV_per_atom": 51, "magnetic_order": "none"}, "notes_on_the_results": {"notes": ["At Ca1, Ca2, Ag1 and Ag2, a coarser mesh of k-points may change the gradient by up to a quarter, or by 0.04 × 10²¹ V/m² where it is small.", "Where the asymmetry is near 1, Vzz's sign and axis say little."]}, "run_times": {"this_property": ["r²SCAN single point with electric field gradients, 2 runs (10 atoms): 36 s (576 k-points) and 74 s (1,120 k-points) on 16 vCPUs (Intel Xeon)."]}}